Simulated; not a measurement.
{"formula": "Ti7Al6", "space_group": "R-3m", "property": "magnetic moments under pressure", "method": {"name": "r²SCAN, from cells of slightly less and more volume with the shape and atoms relaxed, at 0 K", "program": "dft", "known_error": "In our tests of r²SCAN on three strongly magnetic metals, the net moment's fall with pressure was within 12% of the measured one in two of them, but three times too small in YFe₂, and in 29 crystals whose d ln m/d ln V was 1 or more, another meta-GGA found no magnetic order in half, and typically differed by a factor of two in the rest."}, "notes": ["The remaining notes are on the crystal's structure and ground state.", "r²SCAN can give a metal moments that are too large, or that the real one lacks, and can choose the wrong order."], "structure": {"cell": {"a": 5.187, "c": 27.519}, "sites": [["Ti", "3a", 0, 0, 0], ["Ti", "6c", 0, 0, 0.1683], ["Ti", "6c", 0, 0, 0.3493], ["Ti", "6c", 0, 0, 0.4576], ["Al", "18h", 0.1652, 0.8348, 0.7457]], "relaxed_in": "r²SCAN", "starting_structure": "a calculated one from the Open Quantum Materials Database"}, "values": {"log_moment_slope_with_log_volume": 5.03, "hydrostatic_bulk_modulus_GPa": 114}, "ground_state": {"method": "r²SCAN", "program": "dft", "energy_above_hull_meV_per_atom": 71, "magnetic_order": "ferrimagnetic"}, "notes_on_the_results": {"notes": ["With 2% less and more volume (steps of 0.02 in ln V), and the shape and atoms relaxed, in the same magnetic order, the pressure changes by +2.37 and −2.18 GPa, which is a bulk modulus of 114 GPa. Each 1% of volume changes a by 0.34% and c by 0.33%.", "The integral of the spin density's size, which is 0.32 μB per atom, changes by −9.93% when squeezed and by +10.17% when stretched, so d ln m/d ln V is 5.03. The net moment changes by −0.005 and +0.006 μB per formula unit."]}, "run_times": {"this_property": ["r²SCAN relaxation in a fixed cell, 5 runs (13 atoms, 500 k-points, spin-polarised): from 36 s (3 steps) to 76 s (4 steps) on 16 vCPUs (Intel Xeon), summing to 4.3 min."]}}